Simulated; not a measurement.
{"formula": "C13H10CuN2O6", "space_group": "P-1", "property": "magnetic ground state among collinear orders", "method": {"name": "r²SCAN+rVV10", "program": "dft", "known_error": "On insulators without a U in our tests, it told rightly whether a magnet has a net moment or is an antiferromagnet in 124 of 135, missed measured ordered moments by 0.4 μB on average, and gave an order to 9 of 22 that really have none. Its competing phases and elements may have used any of our builds. Put on one zero, their energies agreed within 0.13 meV per atom in nine of ten, but about one magnetic run in fifty ended in another state."}, "notes": ["The moments are spins alone, and a site's is that within a sphere whose radius is about 0.4 of its atom's shortest bond.", "A label such as N1 counts that element's sites, in the structure's order.", "r²SCAN binds monovalent Cu in oxides too weakly against divalent Cu and the metal, by about 0.1 eV for each Cu atom in our test against measurement. So it makes Cu₂O unstable against CuO and Cu, though the real one is stable.", "Without a U, the gap in r²SCAN+rVV10 of a compound with moments on an open d shell can be several times too narrow."], "caution": "Some of these results are doubtful; see the notes after them.", "values": {"magnetic_order": "ferromagnetic", "kind_of_order_is_decided_in_this_method": false, "net_moment_μB_per_formula_unit": 1.0, "magnetisation_T": 0.04, "site_moments_μB": {"N1": 0.05, "N2": 0.06, "Cu": 0.66, "O3": 0.06, "O4": 0.06}, "list_of_orders": [{"order": "spins opposed in none of the Cu–Cu pairs at 3.51 Å, all at 6.82 Å, none at 7.31 Å and none at 7.50 Å", "energy_meV_per_magnetic_atom": -0.1}, {"order": "spins opposed in none of the Cu–Cu pairs at 3.51 Å, none at 6.82 Å, all at 7.31 Å and all at 7.50 Å", "energy_meV_per_magnetic_atom": -0.1}, {"order": "spins opposed in none of the Cu–Cu pairs at 3.51 Å, all at 6.82 Å, none at 7.31 Å and all at 7.50 Å", "energy_meV_per_magnetic_atom": 0.0}, {"order": "spins opposed in none of the Cu–Cu pairs at 3.51 Å, none at 6.82 Å, all at 7.31 Å and none at 7.50 Å", "energy_meV_per_magnetic_atom": 0.0}, {"order": "parallel spins", "energy_meV_per_magnetic_atom": 0}, {"order": "spins opposed in all of the Cu–Cu pairs at 3.51 Å, none at 6.82 Å, all at 7.31 Å and none at 7.50 Å", "energy_meV_per_magnetic_atom": 0.6}]}, "structure": {"cell": {"a": 8.257, "b": 9.179, "c": 9.437, "alpha": 117.89, "beta": 107.68, "gamma": 94.57}, "sites": [["N", "2i", 0.1577, 0.3916, 0.2873], ["N", "2i", 0.2558, 0.1233, 0.1186], ["H", "2i", 0.0047, 0.1189, 0.7607], ["H", "2i", 0.0776, 0.3231, 0.5976], ["H", "2i", 0.1396, 0.7188, 0.1055], ["H", "2i", 0.1437, 0.8856, 0.627], ["H", "2i", 0.1811, 0.5836, 0.5259], ["H", "2i", 0.2345, 0.4766, 0.9204], ["H", "2i", 0.2742, 0.0554, 0.4969], ["H", "2i", 0.3369, 0.7942, 0.8147], ["H", "2i", 0.4069, 0.9594, 0.1338], ["H", "2i", 0.4809, 0.3206, 0.905], ["Cu", "2i", 0.3477, 0.2984, 0.3692], ["C", "2i", 0.0356, 0.427, 0.6817], ["C", "2i", 0.0687, 0.6473, 0.9656], ["C", "2i", 0.0732, 0.3078, 0.1126], ["C", "2i", 0.094, 0.0799, 0.8387], ["C", "2i", 0.1055, 0.5213, 0.3877], ["C", "2i", 0.1234, 0.5126, 0.8608], ["C", "2i", 0.1402, 0.1654, 0.0173], ["C", "2i", 0.1686, 0.9477, 0.7642], ["C", "2i", 0.2785, 0.8987, 0.8681], ["C", "2i", 0.3198, 0.9904, 0.0461], ["C", "2i", 0.4207, 0.8045, 0.4323], ["C", "2i", 0.4612, 0.2632, 0.6733], ["C", "2i", 0.4805, 0.4548, 0.7332], ["O", "2i", 0.2821, 0.179, 0.5572], ["O", "2i", 0.2961, 0.8569, 0.3786], ["O", "2i", 0.4267, 0.4874, 0.6115], ["O", "2i", 0.4626, 0.8007, 0.5715], ["O", "2i", 0.453, 0.436, 0.1106], ["O", "2i", 0.49, 0.7625, 0.1893]], "relaxed_in": "r²SCAN+rVV10", "starting_structure": "a measured one from the Crystallography Open Database"}, "ground_state": {"method": "r²SCAN+rVV10", "program": "dft", "energy_above_hull_meV_per_atom": 223}, "notes_on_the_results": {"notes": ["By their coarse meshes of k-points, the list's energies can be several meV off.", "The lowest orders that were compared lie within 1 meV per magnetic atom of each other, so in this method the crystal would order only below about 10 K, if at all, unless other pairs of spins couple more strongly.", "Its volume ends 7% smaller than in the measured structure from which it began. The calculation leaves out thermal and zero-point expansion.", "The magnetic order is undecided, since the lowest states are too close to rank with confidence. One of them has opposed spins and no net moment, and the values are for another.", "This is the lowest state found from 17 collinear starts. The list's distances and energies, per Cu, are from rougher runs with fewer k-points, on the structure relaxed from parallel spins. With the full k-points, and relaxed only where that promised a gain, the best other state lies within 0.1 meV per Cu of it. The list leaves out further states, from 0.0 up."]}}